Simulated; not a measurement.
{"series": "Ru(CH3C(O)CHC(CH2)O)(acac)2* → Ru(acac)2* + CH3C(O)CHC(CH2)O* (acac is acetylacetonate, C5H7O2) on Ru(0001)", "what_changes": "the layer that covers the face", "about": "These values are gathered from the members' own records, and the series may have further members that aren't given here. A pair of members is compared in the methods that have both. The methods disagree on it if two put it in opposite orders, each by more than any stated margin, and it's otherwise too close to tell if one is within that margin. Signs are counted likewise. A percentage is null where the mean size is within the margin. Agreement between methods doesn't show that they're right.", "quantities": [{"quantity": "the top above the reactants, in eV", "methods_and_checks": ["Plane-wave PAW DFT. rev-vdW-DF2 made the structures and vibrations, from starts that learned potentials proposed, and r²SCAN+rVV10, optB88-vdW and RPBE are single points on those structures. optB88-vdW is close kin to rev-vdW-DF2, so their agreement shows little. RPBE has no dispersion, so it binds large fragments too weakly, to the slab and to each other. A star marks what is adsorbed. Energies are electronic, with no zero-point energy unless they say so. PET-MAD ran with D3 dispersion. A covered cell keeps its whole layer, and no barrier to getting through that is counted. Against 15 barriers of small molecules on Ru, Rh, Ir and NiAl, derived from measurements (three are those of functionals that match molecular beams, one of them RPBE), the mean absolute error was 0.41 eV (46% of the mean size) in rev-vdW-DF2, 0.50 (55%) in r²SCAN+rVV10, 0.35 (39%) in optB88-vdW and 0.16 (18%) in RPBE. On average rev-vdW-DF2 put the 7 from the gas 0.56 eV (77%) too low, the 5 splittings on the surface 0.29 eV (31%) too low and the 3 recombinations 0.28 eV (22%) too high. In rev-vdW-DF2, 29 differences between them of over 0.2 eV (0.87 on average) were 58% off, and 86% had the right sign. So rev-vdW-DF2 missed our pass mark (0.2 eV and 25%, with differences under 50% off and 85% right in sign). RPBE met it. Trends between faces are barely tested. No measured case had a halogen, a precursor or a large ligand, or was on Mo or a silicide. That check is of clean faces. Among spectators only two values were checked, water's binding among O on Ru and CO's barrier to burning among O on Rh (with 0.44 of a layer, against the measured 0.5), and the mean absolute error was 0.18 eV (20% of the mean size) in rev-vdW-DF2, 0.33 (37%) in r²SCAN+rVV10, 0.18 (21%) in optB88-vdW and 0.27 (30%) in RPBE. These are too few for a pass."], "members": [{"member": "none", "rev-vdW-DF2": 0.59, "r²SCAN+rVV10": 0.82, "optB88-vdW": 0.57, "RPBE": 0.37}, {"member": "Si*, 25 in the cell, or 15.7 a nm²", "note": "Its own record lists doubts.", "rev-vdW-DF2": 0.4, "r²SCAN+rVV10": 0.38, "optB88-vdW": 0.41, "RPBE": 0.31}], "agreement": {"margin": 0.05, "all methods but RPBE": {"on_each_member's_sign": {"agree": 2, "disagree": 0}, "on_each_pair's_order": {"agree": 1, "disagree": 0}}, "all methods": {"on_each_member's_sign": {"agree": 2, "disagree": 0}, "on_each_pair's_order": {"agree": 1, "disagree": 0}}, "r²SCAN+rVV10 against rev-vdW-DF2": {"on_each_member's_sign": {"agree": 2, "disagree": 0}, "on_each_pair's_order": {"agree": 1, "disagree": 0}, "mean_difference": 0.105, "mean_absolute_difference_as_percent_of_the_mean_size": 25.3, "mean_absolute_difference_in_changes_between_members_as_percent_of_their_mean_size": 131.6}, "optB88-vdW against rev-vdW-DF2": {"on_each_member's_sign": {"agree": 2, "disagree": 0}, "on_each_pair's_order": {"agree": 1, "disagree": 0}, "mean_difference": -0.005, "mean_absolute_difference_as_percent_of_the_mean_size": 3.0, "mean_absolute_difference_in_changes_between_members_as_percent_of_their_mean_size": 15.8}, "RPBE against rev-vdW-DF2": {"on_each_member's_sign": {"agree": 2, "disagree": 0}, "on_each_pair's_order": {"agree": 1, "disagree": 0}, "mean_difference": -0.155, "mean_absolute_difference_as_percent_of_the_mean_size": 31.3, "mean_absolute_difference_in_changes_between_members_as_percent_of_their_mean_size": 68.4}}}]}